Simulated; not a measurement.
{"formula": "Y3Rh7P4", "space_group": "C2/m", "property": "orbital make-up of the electronic states", "method": {"name": "r²SCAN, with Löwdin's projections of the states", "program": "our DFT code", "known_error": "In our tests on 61 crystals, our DFT code and VASP agreed within 0.05 eV on a centre and 1 point on a share nine times in ten, but another choice of orbitals often changes a share by 10 to 60% of itself, and typically moves a centre by 0.1 eV, or by 0.3 for an early metal's d and 0.7 for a metal's p."}, "notes": ["Our DFT code projects the states on free atoms' orbitals, made orthogonal by Löwdin's method, and our own script averages over energy, so counts and shares are approximate.", "A shell's centre is the mean energy of the middle 80% of its filled states, over all its element's atoms, and its marks are the means around their 10% and 90% points. Its count includes its share of the bonds, so a formally empty shell has one too.", "Energies are from the Fermi level, and states are counted down to −12 eV, or −17 for Y 4d and P 3p. A shell may have gaps between its marks, so its centre is a mean and needn't be a level. Weight in a distant band can pull a mark far out, and the centre too.", "Densities of states are of both spins, and are converged to about 5%, except beside narrow peaks and in dips. Those at the Fermi level are averaged over about 0.1 eV, so beside a steep edge they take in its tail.", "The rest of the states lies in shells that aren't named, such as most elements' outer s, or in no orbital, as between the atoms. Most metals' empty p shells aren't projected on, so their neighbours' counts and shares take in part of that weight.", "The d shell of Y is wide enough to take in part of the neighbours' states, so its weight in the filled states and at the Fermi level can be too high."], "structure": {"cell": {"a": 14.892, "b": 3.928, "c": 9.132, "beta": 124.62}, "sites": [["Y", "2a", 0, 0, 0], ["Y", "4i", 0.3297, 0, 0.3327], ["Rh", "2c", 0, 0, 0.5], ["Rh", "4i", 0.1686, 0, 0.4195], ["Rh", "4i", 0.3012, 0, 0.9518], ["Rh", "4i", 0.4938, 0, 0.7314], ["P", "4i", 0.1091, 0, 0.8258], ["P", "4i", 0.3329, 0, 0.7244]], "relaxed_in": "r²SCAN", "starting_structure": "a calculated one from the Alexandria database"}, "values": {"filled_shells": {"Y 4d": {"electrons_per_atom": 2.1, "centre_eV": -3.21, "lower_mark_eV": null, "upper_mark_eV": -0.7}, "Rh 4d": {"electrons_per_atom": 8.3, "centre_eV": -2.95, "lower_mark_eV": -5.5, "upper_mark_eV": -1.1}, "P 3p": {"electrons_per_atom": 3.5, "centre_eV": -4.97, "lower_mark_eV": -6.5, "upper_mark_eV": -1.4}}, "states_at_the_fermi_level_per_eV_per_atom": 0.59, "mean_states_per_eV_per_atom_in_ranges_from_the_fermi_level": {"−1.5 to 0 eV": 0.63, "−0.3 to 0 eV": 0.53, "0 to 0.3 eV": 0.53, "0 to 1.5 eV": 0.47}, "shares_at_the_fermi_level_percent": {"Rh 4d": 59, "P 3p": 19, "Y 4d": 14, "the rest": 8}, "states_at_the_fermi_level_per_eV_per_atom_of_its_element": {"Y 4d": 0.4, "Rh 4d": 0.69, "P 3p": 0.39}}, "ground_state": {"method": "r²SCAN", "program": "our DFT code", "energy_above_hull_meV_per_atom": 10, "magnetic_order": "none"}, "notes_on_the_results": {"notes": ["Part of Y 4d lies far down, among the s bands, which pull its lower mark down to −8.5 eV, so that isn't given as a value.", "Within 1.5 eV of the Fermi level the density of states, per eV and atom and averaged over about 0.1 eV, is highest (1.08) at −1.35 eV. Within 1.5 eV of the Fermi level it is lowest (0.31) at +1.45 eV."]}, "run_times": {"this_property": ["Our DFT code, r²SCAN single point with density of states (14 atoms, 10×10×10 k-mesh, 18×18×18 k-mesh for the density of states): 4.1 min on 16 vCPUs (AMD EPYC)."]}}